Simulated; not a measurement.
{"formula": "Ni2VSn", "space_group": "C2/m", "property": "orbital make-up of the electronic states", "method": {"name": "r²SCAN, with Löwdin's projections of the states", "program": "our DFT code", "known_error": "In our tests on 61 crystals, our DFT code and VASP agreed within 0.05 eV on a centre and 1 point on a share nine times in ten, but another choice of orbitals often changes a share by 10 to 60% of itself, and typically moves a centre by 0.1 eV, or by 0.3 for an early metal's d and 0.7 for a metal's p."}, "notes": ["Our DFT code projects the states on free atoms' orbitals, made orthogonal by Löwdin's method, and our own script averages over energy, so counts and shares are approximate.", "A shell's centre is the mean energy of the middle 80% of its filled states, over all its element's atoms, and its marks are the means around their 10% and 90% points. Its count includes its share of the bonds, so a formally empty shell has one too.", "Energies are from the Fermi level, and states are counted down to −12 eV, or −17 for V 3d, Sn 5s and Sn 5p. A shell may have gaps between its marks, so its centre is a mean and needn't be a level. Weight in a distant band can pull a mark far out, and the centre too.", "Densities of states are of both spins, and are converged to about 5%, except beside narrow peaks and in dips. Those at the Fermi level are averaged over about 0.1 eV, so beside a steep edge they take in its tail.", "The rest of the states lies in shells that aren't named, such as most elements' outer s, or in no orbital, as between the atoms. Most metals' empty p shells aren't projected on, so their neighbours' counts and shares take in part of that weight.", "These states are calculated without spin–orbit coupling, which would split Sn 5p.", "The remaining notes are on the crystal's structure and ground state.", "r²SCAN can give a metal moments that are too large, or that the real one lacks, and can choose the wrong order."], "values": {"filled_shells": {"Ni 3d": {"electrons_per_atom": 8.9, "centre_eV": -2.2, "lower_mark_eV": -3.6, "upper_mark_eV": -0.8}, "V 3d": {"electrons_per_atom": 3.9, "centre_eV": -2.11, "lower_mark_eV": -4.7, "upper_mark_eV": -0.3}, "Sn 5s": {"electrons_per_atom": 1.4, "centre_eV": -9.11, "lower_mark_eV": -10.5, "upper_mark_eV": -5.2}, "Sn 5p": {"electrons_per_atom": 3.3, "centre_eV": -4.41, "lower_mark_eV": -6.4, "upper_mark_eV": -1.6}}, "states_at_the_fermi_level_per_eV_per_atom": 0.61, "mean_states_per_eV_per_atom_in_ranges_from_the_fermi_level": {"−1.5 to 0 eV": 0.88, "−0.3 to 0 eV": 0.6, "0 to 0.3 eV": 0.85, "0 to 1.5 eV": 0.84}, "shares_at_the_fermi_level_percent": {"V 3d": 53, "Ni 3d": 33, "Sn 5p": 7, "Sn 5s": 1, "the rest": 6}, "states_at_the_fermi_level_per_eV_per_atom_of_its_element": {"Ni 3d": 0.4, "V 3d": 1.29, "Sn 5s": 0.033, "Sn 5p": 0.16}}, "structure": {"cell": {"a": 7.55, "b": 4.149, "c": 7.574, "beta": 113.27}, "sites": [["Ni", "4i", 0.1224, 0, 0.3716], ["Ni", "4i", 0.3746, 0, 0.1251], ["V", "4i", 0.2513, 0, 0.7503], ["Sn", "2a", 0, 0, 0], ["Sn", "2d", 0, 0.5, 0.5]], "relaxed_in": "r²SCAN", "starting_structure": "a measured one from the Crystallography Open Database"}, "ground_state": {"method": "r²SCAN", "program": "our DFT code", "energy_above_hull_meV_per_atom": 84, "magnetic_order": "antiferromagnetic"}, "notes_on_the_results": {"notes": ["Within 1.5 eV of the Fermi level the density of states, per eV and atom and averaged over about 0.1 eV, is highest (1.73) at −0.70 eV. It stays above half of that from −0.97 to −0.33 eV. Within 1.5 eV of the Fermi level it is lowest (0.31) at −1.35 eV.", "The remaining notes are on the crystal's structure and ground state.", "The crystal's structure is within 0.1 Å of space group I4/mmm.", "The crystal's relaxation began in space group Fm-3m with 4 atoms in the primitive cell, and didn't keep that symmetry."]}, "run_times": {"this_property": ["Our DFT code, r²SCAN single point with density of states (16 atoms, 405 k-points, 2,601-point k-mesh for the density of states, spin-polarised): 5.5 min on 16 vCPUs (AMD EPYC)."]}}